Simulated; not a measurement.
{"formula": "Mg6HgPb2", "space_group": "P-62m", "property": "orbital make-up of the electronic states", "method": {"name": "r²SCAN, with Löwdin's projections of the states", "program": "our DFT code", "known_error": "In our tests on 61 crystals, our DFT code and VASP agreed within 0.05 eV on a centre and 1 point on a share nine times in ten, but another choice of orbitals often changes a share by 10 to 60% of itself, and typically moves a centre by 0.1 eV, or by 0.3 for an early metal's d and 0.7 for a metal's p."}, "notes": ["Our DFT code projects the states on free atoms' orbitals, made orthogonal by Löwdin's method, and our own script averages over energy, so counts and shares are approximate.", "A shell's centre is the mean energy of the middle 80% of its filled states, over all its element's atoms, and its marks are the means around their 10% and 90% points. Its count includes its share of the bonds, so a formally empty shell has one too.", "Energies are from the Fermi level, and states are counted down to −17 eV. A shell may have gaps between its marks, so its centre is a mean and needn't be a level. Weight in a distant band can pull a mark far out, and the centre too.", "Densities of states are of both spins, and are converged to about 5%, except beside narrow peaks and in dips. Those at the Fermi level are averaged over about 0.1 eV, so beside a steep edge they take in its tail.", "These states are calculated without spin–orbit coupling, which would split Hg 5d and Pb 6p."], "caution": "Some of these results are doubtful; see the notes after them.", "structure": {"cell": {"a": 7.91, "c": 3.871}, "sites": [["Mg", "3f", 0.3722, 0, 0], ["Mg", "3g", 0.7436, 0, 0.5], ["Hg", "1a", 0, 0, 0], ["Pb", "2d", "1/3", "2/3", 0.5]], "relaxed_in": "r²SCAN", "starting_structure": "a calculated one from the Open Quantum Materials Database"}, "values": {"filled_shells": {"Hg 5d": {"electrons_per_atom": 9.9, "centre_eV": -8.2, "lower_mark_eV": -8.4, "upper_mark_eV": -8.1}, "Pb 6s": {"electrons_per_atom": 1.9, "centre_eV": -8.99, "lower_mark_eV": -10.1, "upper_mark_eV": -4.5}, "Pb 6p": {"electrons_per_atom": 4.2, "centre_eV": -2.54, "lower_mark_eV": -4.6, "upper_mark_eV": -0.6}}, "states_at_the_fermi_level_per_eV_per_atom": 0.2, "mean_states_per_eV_per_atom_in_ranges_from_the_fermi_level": {"−1.5 to 0 eV": 0.37, "−0.3 to 0 eV": 0.21, "0 to 0.3 eV": 0.2, "0 to 1.5 eV": 0.33}, "shares_at_the_fermi_level_percent": {"Pb 6p": 43, "Pb 6s": 2, "the rest": 54}, "states_at_the_fermi_level_per_eV_per_atom_of_its_element": {"Hg 5d": 0.005, "Pb 6s": 0.021, "Pb 6p": 0.38}}, "ground_state": {"method": "r²SCAN", "program": "our DFT code", "energy_above_hull_meV_per_atom": 31, "magnetic_order": "none"}, "notes_on_the_results": {"notes": ["Within 1.5 eV of the Fermi level the density of states, per eV and atom and averaged over about 0.1 eV, is highest (0.52) at +1.40 eV. Within 1.5 eV of the Fermi level it is lowest (0.20) at the Fermi level.", "The rest of the states lies in shells that aren't named, such as most elements' outer s, or in no orbital, as between the atoms. At the Fermi level it is so large that the named shells are a poor description. Most metals' empty p shells aren't projected on, so their neighbours' counts and shares take in part of that weight."]}, "run_times": {"this_property": ["Our DFT code, r²SCAN single point with density of states (9 atoms, 225 k-points, 1,700-point k-mesh for the density of states): 13 s on 16 vCPUs (AMD EPYC)."]}}